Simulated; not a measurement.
{"material": "amorphous Si₅₀Ti₂₅La₁₆Sr₉ oxide", "nominal_atomic_percent": {"La": 5.65, "O": 64.66, "Si": 17.67, "Sr": 3.18, "Ti": 8.83}, "how_its_cells_were_made": "The learned potential PET-MAD-S 1.6 cooled 6 melts of about 102 atoms (starting temperature 3800 to 4200 K) at 84 to 93 K/ps, with its pressure corrected to DFT's, to 45% of their starting temperature, and then to 300 K in a few ps. VASP, in r²SCAN+rVV10 without spin, then relaxed each glass's atoms and volume at 0 K. Springs kept the hot anions from pairing. So fast a quench leaves more disorder than a real glass has, and the composition may really crystallise or unmix.", "cell": "Number 6 of 6. One cell's values scatter about the glass's.", "atoms_in_the_cell": {"La": 4, "O": 64, "Si": 18, "Sr": 4, "Ti": 9}, "structure": {"method": "A learned potential's quench, last relaxed in r²SCAN+rVV10 by our DFT code.", "cubic_cell_side_angstrom": 11.087, "positions_angstrom": {"La": [[4.52, 7.18, 0.32], [1.09, 1.66, 5.51], [7.88, 10.91, 6.61], [9.17, 4.29, 4.81]], "O": [[10.51, 0.58, 10.76], [1.53, 10.96, 9.47], [6.9, 6.8, 4.02], [4.67, 9.54, 4.36], [0.35, 8.65, 9.74], [3.99, 4.69, 8.0], [10.25, 2.32, 4.22], [6.61, 4.08, 8.73], [6.06, 2.8, 1.8], [4.19, 4.43, 5.4], [6.83, 0.71, 0.37], [8.05, 5.62, 10.25], [2.91, 8.62, 10.16], [10.22, 10.49, 8.29], [7.7, 3.15, 10.89], [10.88, 8.97, 3.1], [0.13, 1.86, 8.45], [7.81, 2.8, 6.57], [3.58, 7.47, 7.38], [4.46, 0.87, 9.6], [1.56, 1.64, 0.77], [3.57, 3.18, 0.93], [1.16, 6.9, 2.2], [10.84, 0.53, 2.36], [9.65, 3.99, 8.95], [7.66, 1.29, 4.54], [5.77, 7.06, 9.14], [10.13, 10.91, 5.75], [10.87, 3.62, 6.55], [1.42, 10.59, 6.85], [5.95, 9.4, 10.65], [8.78, 5.46, 2.84], [7.06, 1.36, 8.59], [2.78, 2.59, 6.94], [4.91, 1.73, 4.4], [1.22, 3.99, 1.87], [8.48, 8.05, 2.3], [2.21, 8.57, 4.01], [6.7, 9.15, 5.73], [2.44, 5.81, 11.02], [0.24, 6.95, 4.69], [1.15, 4.26, 8.82], [2.79, 0.32, 4.79], [4.13, 8.4, 2.08], [5.51, 4.61, 11.05], [9.1, 8.46, 4.84], [1.24, 10.06, 0.76], [10.6, 5.47, 11.06], [5.4, 2.68, 6.92], [2.54, 2.27, 3.28], [4.1, 0.4, 2.25], [8.55, 10.42, 3.2], [10.06, 6.58, 8.8], [6.07, 6.33, 6.33], [6.72, 4.12, 4.38], [4.68, 4.95, 2.55], [6.57, 6.61, 1.41], [8.22, 8.45, 7.68], [10.83, 8.45, 6.83], [8.53, 2.04, 1.98], [8.51, 8.62, 10.18], [4.16, 6.93, 4.28], [6.23, 10.06, 8.27], [9.11, 6.37, 6.11]], "Si": [[1.62, 9.51, 10.35], [0.9, 7.85, 3.45], [10.15, 7.49, 5.66], [11.03, 10.11, 6.81], [9.28, 9.02, 3.27], [4.97, 3.89, 1.38], [3.82, 8.42, 3.66], [6.81, 2.76, 7.83], [7.7, 6.61, 2.53], [6.96, 4.43, 10.28], [2.23, 2.74, 1.78], [3.65, 1.0, 3.62], [11.0, 3.52, 8.14], [7.29, 2.12, 0.98], [0.03, 0.46, 9.26], [3.98, 3.6, 6.77], [0.48, 0.4, 0.96], [9.6, 5.38, 9.8]], "Sr": [[2.72, 2.54, 9.56], [6.02, 10.11, 2.22], [1.65, 6.62, 8.79], [3.77, 9.94, 6.54]], "Ti": [[5.96, 0.16, 9.81], [9.71, 8.38, 8.94], [6.83, 8.59, 9.26], [7.35, 7.56, 5.78], [4.84, 6.35, 7.69], [1.05, 5.57, 0.97], [6.39, 2.5, 5.02], [5.23, 5.52, 4.28], [9.31, 1.11, 3.29]]}}, "density": {"method": "The volume that VASP's r²SCAN+rVV10 gave after the learned potential's quench.", "known_error": "It was 4% from the measured density (root mean square) in 45 oxide glasses and dense films.", "g_per_cm3": 3.49}, "thermal_conductivity": {"method": "Calculated by the harmonic theory of Allen and Feldman, in r²SCAN+rVV10 without spin, by our plane-wave PAW DFT code. That relaxed the cell's atoms again at its volume, to 0.003 eV/Å, and found its force constants by perturbation theory, at 500 eV and Γ. They were interpolated to 4×4×4 wavevectors, with the long-ranged forces of the Born charges. A mode's diffusivity sums its couplings to the others by the heat flux, and we gave that sum's delta function a Gaussian's standard deviation of 1.3 meV, which is four spacings of the lower half of the modes. The modes have Bose–Einstein statistics, and the structure is frozen at every temperature. Anharmonicity, the long free paths of sound waves, any electrons' heat and a film's interfaces are left out.", "known_error": "It usually reads low, and it failed its check on films. For about 55 bulk oxide glasses at room temperature, it gave a median 0.8 of the measured value, and 0.65 to 1.1 for eight in ten. About a quarter of those were measured as diffusivities, which we multiplied by our own heat capacities. For 19 oxide and nitride films the median was 0.8 too, but that range was 0.5 to 1.6, and it predicted the changes between one laboratory's films no better than assuming none. In–Zn and In–Ga–Zn oxides read 0.45 to 0.75, and no oxide of Hf or Zr could be checked. Other temperatures are nearly unchecked, and the cold values can be much lower still, as Si₃N₄'s was at 100 K.", "cautions": ["Some of these results are doubtful; see the notes after them."], "at_300_k_w_per_m_k": 0.769, "along_x_y_and_z_at_300_k_w_per_m_k": [0.782, 0.811, 0.715], "by_temperature_w_per_m_k": {"100 K": 0.427, "150 K": 0.564, "200 K": 0.656, "250 K": 0.721, "300 K": 0.769, "400 K": 0.834, "500 K": 0.874, "600 K": 0.9}, "notes_on_the_results": {"cautions": ["In this cell, some interpolated modes away from Γ are imaginary, and are left out."]}}, "dielectric_response": {"method": "Perturbation theory in r²SCAN+rVV10 by our DFT code, on a shifted 2×2×2 mesh, with the ions' part from the harmonic modes at Γ. One soft mode can dominate that part in a cell.", "known_error": "These weren't themselves checked against measurements. In 356 oxide cells both constants were a median 2% above those of a method in VASP, whose static constant erred by about 25% against measured oxides. That one was 1.6 to 1.8 times too high for five of nine films with much La or Zr, and only 0.4 to 0.6 of the four highest measured constants, those of Nb₂O₅, SrTa₂O₆, LaLuO₃ and a bismuth borate.", "electronic_dielectric_constant": 3.13, "static_dielectric_constant": 11.4, "mean_born_charges_e": {"La": 4.07, "O": -1.94, "Si": 3.41, "Sr": 2.61, "Ti": 4.02}}, "run_times": ["r²SCAN+rVV10 relaxation, perturbation theory with a field and Allen–Feldman sums in our DFT code (99 atoms): 525 s on 16 vCPUs (AMD EPYC)."]}